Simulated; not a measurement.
{"formula": "AlN", "space_group": "P6_3mc", "property": "a dopant's or impurity's charge states, levels and formation energy", "of": {"defect": "W on Al's site"}, "series": ["Guests on Al's site in AlN (P6_3mc)", "W on Al's site in different crystals"], "results": {"r²SCAN": {"method": {"name": "r²SCAN supercell at one k-point, searched from several starting structures in PBEsol, corrected for its size, and set against HSE06's band edges, with the energies of the states that are stable or nearly so from a larger supercell of 156 atoms", "program": "VASP 6.6.1 for the supercells and the alignment of the band edges, and our DFT code for the host's permittivities, gap in HSE06 and competing phases, with our own scripts for the search, the relaxations and the size correction", "known_error": "As it's run here, against 33 measured levels of 4d and 5d metals on a site (21 in Si or Ge), this method was 0.18 eV off on average, or 14% of the gap (35% at worst), and mostly too high, where guessing mid-gap is 26% off. Any that it didn't find in the gap (5) count as at its edge. That passed our mark. The tests of the method as it's run here weren't blind: the calculation, and our rules for which values count, were refined after results on those cases had been seen, though nothing was fitted to them. Formation energies were checked only for 8 interstitial 3d metals in Si, and were 0.43 eV (16%) from measured ones on average, and mostly too low.", "formation_energies": "They are VASP's, all lowered by 0.17 eV, which is our DFT code's difference from it on single points at a charge of +1, each with its own elements. That is because VASP's PAW files here are lighter. At a charge of +3 the shifted energy still lies about 0.15 eV above our DFT code's."}, "values": {"host_band_gap_in_HSE06_eV": 5.6, "stable_charges": [3, 2, 1, 0, -1, -2], "transition_levels": [{"charges": "+3/+2", "above_valence_band_eV": 1.75, "below_conduction_band_eV": 3.85}, {"charges": "+2/+1", "above_valence_band_eV": 2.33, "below_conduction_band_eV": 3.27}, {"charges": "+1/0", "above_valence_band_eV": 4.18, "below_conduction_band_eV": 1.41}, {"charges": "0/-1", "above_valence_band_eV": 4.7, "below_conduction_band_eV": 0.9}, {"charges": "-1/-2", "above_valence_band_eV": 5.17, "below_conduction_band_eV": 0.43}], "formation_energy_with_fermi_level_at_valence_band_top_eV": {"+3": -3.8, "+2": -2.05, "+1": 0.28, "0": 4.46, "-1": 9.16, "-2": 14.32, "-3": 20.32}, "formation_energy_with_fermi_level_in_mid_gap_eV": 3.07, "growth_for_these_energies": {"favours_the_defect": "most", "chemical_potentials_from_elements_at_0_K_eV": {"W": 0.0, "Al": -2.23}, "in_equilibrium_with": ["N₂ gas at 1000 K and 1 bar", "elemental W"]}, "unpaired_electrons": {"+3": 0, "+2": 1, "+1": 2, "0": null, "-1": 0, "-2": 5}, "capture_of_a_carrier": {"charge_before": 2, "captures": "electron", "zero_phonon_line_eV": 3.27, "relaxation_energy_eV": 0.77, "mean_phonon_energy_meV": 97, "huang_rhys_factor": 8.0, "classical_barrier_to_nonradiative_capture_eV": 2.03, "emission_peak_if_radiative_eV": 2.5, "emission_width_at_300_K_eV": 0.66}}, "bader_charges": {"method": "Bader's partition of r²SCAN's density in our DFT code, on VASP's structures and spins, in units of e. They are usually much smaller than formal charges.", "by_the_cell's_charge": {"+3": {"guest": 2.58, "atom_that_it_replaces": 2.5, "nearest_neighbours": [{"element": "N", "count": 4, "mean_charge": -1.97, "in_the_perfect_crystal": -2.5}]}, "+2": {"guest": 2.29, "atom_that_it_replaces": 2.5, "nearest_neighbours": [{"element": "N", "count": 4, "mean_charge": -2.08, "in_the_perfect_crystal": -2.5}]}, "+1": {"guest": 1.95, "atom_that_it_replaces": 2.5, "nearest_neighbours": [{"element": "N", "count": 4, "mean_charge": -2.18, "in_the_perfect_crystal": -2.5}]}, "0": {"guest": 1.54, "atom_that_it_replaces": 2.5, "nearest_neighbours": [{"element": "N", "count": 4, "mean_charge": -2.26, "in_the_perfect_crystal": -2.5}]}, "−1": {"guest": 1.03, "atom_that_it_replaces": 2.5, "nearest_neighbours": [{"element": "N", "count": 4, "mean_charge": -2.31, "in_the_perfect_crystal": -2.5}]}, "−2": {"guest": 0.64, "atom_that_it_replaces": 2.5, "nearest_neighbours": [{"element": "N", "count": 4, "mean_charge": -2.39, "in_the_perfect_crystal": -2.5}]}}}, "second_code": {"method": "Our DFT code repeated the stable states in r²SCAN as single points on VASP's structures and spins, with its own PAW files and its own energies of the elements. It then searched each for a lower electronic state, with the spin free and the atoms held. The structures, the band edges, any change in a larger supercell and any hydrogen-like estimate are taken from the first calculation, so those aren't checked.", "levels_above_valence_band": {"(+3/+2)": {"VASP_eV": 1.75, "dft_eV": 1.82, "difference_as_percent_of_the_gap": 1.3}, "(+2/+1)": {"VASP_eV": 2.33, "dft_eV": 2.4, "difference_as_percent_of_the_gap": 1.3}, "(+1/0)": {"VASP_eV": 4.18, "dft_eV": 4.23, "difference_as_percent_of_the_gap": 0.8}, "(0/−1)": {"VASP_eV": 4.7, "dft_eV": 4.74, "difference_as_percent_of_the_gap": 0.7}, "(−1/−2)": {"VASP_eV": 5.17, "dft_eV": 5.14, "difference_as_percent_of_the_gap": -0.4}}, "formation_energy_from_the_elements_in_mid_gap": {"VASP_eV": 5.47, "dft_eV": 5.3, "difference_as_percent": -3.1}, "search_by_charge": {"+3": "It found no state more than 0.05 eV lower.", "+2": "It found no state more than 0.05 eV lower.", "+1": "It found no state more than 0.05 eV lower.", "0": "It found no state more than 0.05 eV lower.", "−1": "It found no state more than 0.05 eV lower.", "−2": "It found no state more than 0.05 eV lower."}}, "g0w0": {"method": "Our DFT code ran G₀W₀ from r²SCAN, without spin–orbit coupling, on the host's own cell, with a k-mesh of 5×5×3, and on the defect's closed shells, with the supercell's 64 sites and one k-point. A closed shell's quasiparticle gives the level with the atoms held, and our own code corrects that for the cell's size, taking its charge as a point. VASP's energy of the relaxation that follows is added where an electron leaves, and subtracted where one arrives. A level that takes several electrons at once is the mean of its steps. These levels weren't converged in the cell's size or checked against measurements, and a d or f level can depend strongly on the functional from which G₀W₀ starts.", "host's_gap_eV": 6.4, "levels": {"(+3/+2)": {"r²SCAN's_level_as_percent_of_HSE06's_gap": 31, "G₀W₀'s_level_above_its_valence_band_eV": 1.93, "as_percent_of_its_gap": 30, "steps": [{"from_charge": 3, "to_charge": 2, "G₀W₀'s_level_with_the_atoms_held_eV": 2.55, "r²SCAN's_relaxation_energy_eV": 0.75, "change_in_a_larger_supercell_eV": 0.13}]}, "(0/−1)": {"r²SCAN's_level_as_percent_of_HSE06's_gap": 84, "G₀W₀'s_level_above_its_valence_band_eV": 5.07, "as_percent_of_its_gap": 79, "steps": [{"from_charge": -1, "to_charge": 0, "G₀W₀'s_level_with_the_atoms_held_eV": 4.22, "r²SCAN's_relaxation_energy_eV": 0.85}]}}}}, "HSE06": {"method": {"name": "HSE06 supercell at one k-point, with the atoms relaxed from where r²SCAN left them after a search in PBEsol, and also from where the other hybrid did, and corrected for its size, with r²SCAN's changes of energy in a larger supercell of 156 atoms", "program": "Our DFT code, after the semilocal runs in VASP 6.6.1, with our own scripts for the search, the relaxations and the size correction", "known_error": "As it's run here, against 33 measured levels of 4d and 5d metals on a site (21 in Si or Ge), this method was 0.12 eV off on average, or 10% of the gap (32% at worst), and mostly too high, where guessing mid-gap is 26% off. Any that it didn't find in the gap (6) count as at its edge. That passed our mark. The tests of the method as it's run here weren't blind: the calculation, and our rules for which values count, were refined after results on those cases had been seen, though nothing was fitted to them."}, "values": {"host_band_gap_eV": 5.6, "stable_charges": [3, 2, 1, 0, -1, -2], "transition_levels": [{"charges": "+3/+2", "above_valence_band_eV": 1.66, "below_conduction_band_eV": 3.94}, {"charges": "+2/+1", "above_valence_band_eV": 2.26, "below_conduction_band_eV": 3.34}, {"charges": "+1/0", "above_valence_band_eV": 4.07, "below_conduction_band_eV": 1.53}, {"charges": "0/-1", "above_valence_band_eV": 4.65, "below_conduction_band_eV": 0.94}, {"charges": "-1/-2", "above_valence_band_eV": 5.11, "below_conduction_band_eV": 0.48}]}}, "DD-RSH-CAM": {"method": {"name": "DD-RSH-CAM supercell at one k-point, with the atoms relaxed from where r²SCAN left them after a search in PBEsol, and corrected for its size, with r²SCAN's changes of energy in a larger supercell of 156 atoms", "program": "Our DFT code, after the semilocal runs in VASP 6.6.1, with our own scripts for the search, the relaxations and the size correction", "known_error": "As it's run here, against 31 measured levels of 4d and 5d metals on a site (21 in Si or Ge), this method was 0.17 eV off on average, or 13% of the gap (32% at worst), and mostly too high, where guessing mid-gap is 25% off. Any that it didn't find in the gap (6) count as at its edge. That passed our mark. It gave no value for 2 more. The tests of the method as it's run here weren't blind: the calculation, and our rules for which values count, were refined after results on those cases had been seen, though nothing was fitted to them."}, "values": {"host_band_gap_eV": 6.4, "stable_charges": [3, 2, 1, 0, -1, -2], "transition_levels": [{"charges": "+3/+2", "above_valence_band_eV": 2.14, "below_conduction_band_eV": 4.26}, {"charges": "+2/+1", "above_valence_band_eV": 2.71, "below_conduction_band_eV": 3.69}, {"charges": "+1/0", "above_valence_band_eV": 4.7, "below_conduction_band_eV": 1.7}, {"charges": "0/-1", "above_valence_band_eV": 5.38, "below_conduction_band_eV": 1.02}, {"charges": "-1/-2", "above_valence_band_eV": 5.54, "below_conduction_band_eV": 0.85}], "capture_of_a_carrier": {"charge_before": 2, "captures": "electron", "zero_phonon_line_eV": 3.69, "relaxation_energy_eV": 0.83, "mean_phonon_energy_meV": 98, "huang_rhys_factor": 8.5, "classical_barrier_to_nonradiative_capture_eV": 2.47, "emission_peak_if_radiative_eV": 2.86, "emission_width_at_300_K_eV": 0.69}}}}, "formation_energy_from_the_elements_in_mid_gap": {"about": "The guest comes from its element at 0 K, and any atom that it replaces returns to its own, so no compound limits their chemical potentials. The Fermi level is in the middle of HSE06's gap, and each method has its own lowest charge there. The elements have r²SCAN's structures and magnetic orders in each method, but for weak moments and moves worth under 0.05 eV, and any change that r²SCAN found in a larger supercell is added in each. Unless it's noted otherwise, the r²SCAN and rev-vdW-DF2 values are VASP's, shifted by our DFT code's difference from it on single points in r²SCAN. The HSE06 value comes from the same code and supercells as its levels, with no dispersion forces. The rev-vdW-DF2 value comes from single points in VASP on r²SCAN's structures and spins, at each charge within 0.5 eV of the lowest in r²SCAN. HSE06's and rev-vdW-DF2's formation energies haven't been checked against measurements. HSE06's value rests on elemental W, and a hybrid is poorly suited to a metal with partly filled d bands.", "r²SCAN": {"program": "VASP, shifted towards our DFT code", "charge": 1, "energy_eV": 5.3}, "HSE06": {"program": "our DFT code", "charge": 1, "energy_eV": 5.3, "by_charge_with_fermi_level_at_valence_band_top_eV": {"+3": -1.41, "+2": 0.25, "+1": 2.5, "0": 6.57, "−1": 11.23, "−2": 16.34}}, "rev-vdW-DF2": {"program": "VASP, shifted towards our DFT code", "charge": 1, "energy_eV": 5.49}, "agreement": {"on_the_sign": "they agree", "spread_eV": 0.19, "spread_as_percent_of_the_mean_size": 4}}, "explaining_quantities": {"about": "These are for the first supercell, and the charges that came out stable, except those whose energy is only an estimate. Each functional relaxes from the last one's structure, and stops once it's predicted to gain under 8 meV more (16 in r²SCAN, after its first step), so distances may be a few hundredths of an Å off its own minimum, or still the last one's. One k-point can split bonds that should be equal, by as much as 6% for a soft centre in a narrow gap, and so a splitting of that size doesn't show a real distortion. A guest's move off its site may be false too. Orbitals are Kohn–Sham ones at the supercell's one k-point, which misses the band edges, and count from that functional's own valence-band top with no correction for the cell's charge, so they aren't transition levels. The nearest atoms needn't all be bonded.", "host_band_edges_on_r²SCAN's_structure_with_the_mean_potentials_aligned": {"r²SCAN": {"valence_band_top_eV": 0.0, "conduction_band_bottom_eV": 4.91}, "HSE06": {"valence_band_top_eV": -0.65, "conduction_band_bottom_eV": 4.95}}, "host_static_permittivity_in_r²SCAN_principal_values": [7.8, 7.8, 9.2], "r²SCAN": {"moments_and_shares": "within VASP's atomic spheres", "nearest_atoms_of_the_replaced_atom_Å": {"N": [1.89, 1.89, 1.89, 1.9]}, "by_charge": {"+3": {"no_atom_moved_in_this_functional": true, "nearest_atoms_Å": {"N": [1.87, 1.88, 1.87, 1.88]}, "guest_off_its_site_Å": 0.05, "largest_move_of_a_host_atom_Å": 0.11, "the_cell's_moment_μB": 0, "highest_filled_orbital": {"eV": -0.38, "percent_on_the_guest": 0}, "lowest_empty_orbital": {"eV": 2.32, "percent_on_the_guest": 74}}, "+2": {"no_atom_moved_in_this_functional": true, "nearest_atoms_Å": {"N": [1.9, 1.91, 1.95, 1.97]}, "guest_off_its_site_Å": 0.13, "largest_move_of_a_host_atom_Å": 0.1, "the_cell's_moment_μB": 1, "moment_on_the_guest_μB": 0.77, "highest_filled_orbital": {"eV": 1.96, "percent_on_the_guest": 73}, "lowest_empty_orbital": {"eV": 2.51, "percent_on_the_guest": 75}}, "+1": {"nearest_atoms_Å": {"N": [1.99, 1.99, 1.99, 2.09]}, "guest_off_its_site_Å": 0.19, "largest_move_of_a_host_atom_Å": 0.15, "the_cell's_moment_μB": 2, "moment_on_the_guest_μB": 1.57, "highest_filled_orbital": {"eV": 2.15, "percent_on_the_guest": 76}, "lowest_empty_orbital": {"eV": 4.02, "percent_on_the_guest": 70}}, "0": {"is_settled": false, "nearest_atoms_Å": {"N": [1.98, 2.05, 2.05, 2.24]}, "guest_off_its_site_Å": 0.38, "largest_move_of_a_host_atom_Å": 0.24, "the_cell's_moment_μB": 1, "moment_on_the_guest_μB": 0.77, "highest_filled_orbital": {"eV": 3.38, "percent_on_the_guest": 82}, "lowest_empty_orbital": {"eV": 4.19, "percent_on_the_guest": 81}}, "-1": {"nearest_atoms_Å": {"N": [2.06, 2.06, 2.06, 2.35, 2.57]}, "guest_off_its_site_Å": 0.53, "largest_move_of_a_host_atom_Å": 0.27, "the_cell's_moment_μB": 0, "highest_filled_orbital": {"eV": 3.37, "percent_on_the_guest": 79}, "lowest_empty_orbital": {"eV": 4.74, "percent_on_the_guest": 70}}, "-2": {"nearest_atoms_Å": {"N": [2.11, 2.2, 2.2, 2.2]}, "guest_off_its_site_Å": 0.26, "largest_move_of_a_host_atom_Å": 0.48, "the_cell's_moment_μB": 5, "moment_on_the_guest_μB": 2.93, "highest_filled_orbital": {"eV": 3.36, "percent_on_the_guest": 68}, "lowest_empty_orbital": {"eV": 5.0, "percent_on_the_guest": 78}}}}, "HSE06": {"moments_and_shares": "Hirshfeld's and Voronoi's, in our DFT code", "nearest_atoms_of_the_replaced_atom_Å": {"N": [1.89, 1.89, 1.89, 1.9]}, "by_charge": {"+3": {"nearest_atoms_Å": {"N": [1.86, 1.86, 1.86, 1.86]}, "guest_off_its_site_Å": 0.04, "largest_move_of_a_host_atom_Å": 0.11, "the_cell's_moment_μB": 0, "highest_filled_orbital": {"eV": -0.39, "percent_on_the_guest": 0}, "lowest_empty_orbital": {"eV": 3.4, "percent_on_the_guest": 51}}, "+2": {"nearest_atoms_Å": {"N": [1.89, 1.89, 1.93, 1.96]}, "guest_off_its_site_Å": 0.11, "largest_move_of_a_host_atom_Å": 0.09, "the_cell's_moment_μB": 1, "moment_on_the_guest_μB": 0.69, "highest_filled_orbital": {"eV": 2.03, "percent_on_the_guest": 52}, "lowest_empty_orbital": {"eV": 3.65, "percent_on_the_guest": 53}}, "+1": {"nearest_atoms_Å": {"N": [1.97, 1.97, 1.97, 2.08]}, "guest_off_its_site_Å": 0.2, "largest_move_of_a_host_atom_Å": 0.14, "the_cell's_moment_μB": 2, "moment_on_the_guest_μB": 1.41, "highest_filled_orbital": {"eV": 2.22, "percent_on_the_guest": 56}, "lowest_empty_orbital": {"eV": 4.99, "percent_on_the_guest": 40}}, "0": {"nearest_atoms_Å": {"N": [1.96, 2.03, 2.03, 2.23]}, "guest_off_its_site_Å": 0.38, "largest_move_of_a_host_atom_Å": 0.23, "the_cell's_moment_μB": 1, "moment_on_the_guest_μB": 0.7, "highest_filled_orbital": {"eV": 3.52, "percent_on_the_guest": 57}, "lowest_empty_orbital": {"eV": 5.25, "percent_on_the_guest": 48}}, "-1": {"nearest_atoms_Å": {"N": [2.05, 2.05, 2.05, 2.34]}, "guest_off_its_site_Å": 0.52, "largest_move_of_a_host_atom_Å": 0.26, "the_cell's_moment_μB": 0, "highest_filled_orbital": {"eV": 3.62, "percent_on_the_guest": 53}, "lowest_empty_orbital": {"eV": 5.73, "percent_on_the_guest": 37}}, "-2": {"nearest_atoms_Å": {"N": [2.11, 2.19, 2.19, 2.19]}, "guest_off_its_site_Å": 0.25, "largest_move_of_a_host_atom_Å": 0.46, "the_cell's_moment_μB": 5, "moment_on_the_guest_μB": 2.91, "highest_filled_orbital": {"eV": 3.69, "percent_on_the_guest": 43}, "lowest_empty_orbital": {"eV": 6.06, "percent_on_the_guest": 35}}}}, "DD-RSH-CAM": {"moments_and_shares": "Hirshfeld's and Voronoi's, in our DFT code", "nearest_atoms_of_the_replaced_atom_Å": {"N": [1.89, 1.89, 1.89, 1.9]}, "by_charge": {"+3": {"nearest_atoms_Å": {"N": [1.86, 1.86, 1.86, 1.86]}, "guest_off_its_site_Å": 0.04, "largest_move_of_a_host_atom_Å": 0.11, "the_cell's_moment_μB": 0, "highest_filled_orbital": {"eV": -0.41, "percent_on_the_guest": 0}, "lowest_empty_orbital": {"eV": 4.48, "percent_on_the_guest": 51}}, "+2": {"nearest_atoms_Å": {"N": [1.89, 1.9, 1.94, 1.96]}, "guest_off_its_site_Å": 0.11, "largest_move_of_a_host_atom_Å": 0.1, "the_cell's_moment_μB": 1, "moment_on_the_guest_μB": 0.71, "highest_filled_orbital": {"eV": 1.85, "percent_on_the_guest": 51}, "lowest_empty_orbital": {"eV": 4.65, "percent_on_the_guest": 53}}, "+1": {"nearest_atoms_Å": {"N": [1.97, 1.97, 1.97, 2.08]}, "guest_off_its_site_Å": 0.18, "largest_move_of_a_host_atom_Å": 0.13, "the_cell's_moment_μB": 2, "moment_on_the_guest_μB": 1.46, "highest_filled_orbital": {"eV": 2.08, "percent_on_the_guest": 55}, "lowest_empty_orbital": {"eV": 6.01, "percent_on_the_guest": 39}}, "0": {"nearest_atoms_Å": {"N": [1.98, 2.08, 2.09, 2.12]}, "guest_off_its_site_Å": 0.2, "largest_move_of_a_host_atom_Å": 0.26, "the_cell's_moment_μB": 3, "moment_on_the_guest_μB": 2.06, "highest_filled_orbital": {"eV": 3.69, "percent_on_the_guest": 45}, "lowest_empty_orbital": {"eV": 6.0, "percent_on_the_guest": 41}}, "-1": {"nearest_atoms_Å": {"N": [2.05, 2.05, 2.05, 2.36]}, "guest_off_its_site_Å": 0.51, "largest_move_of_a_host_atom_Å": 0.26, "the_cell's_moment_μB": 0, "highest_filled_orbital": {"eV": 3.77, "percent_on_the_guest": 55}, "lowest_empty_orbital": {"eV": 6.82, "percent_on_the_guest": 35}}, "-2": {"nearest_atoms_Å": {"N": [2.11, 2.21, 2.21, 2.21]}, "guest_off_its_site_Å": 0.25, "largest_move_of_a_host_atom_Å": 0.46, "the_cell's_moment_μB": 5, "moment_on_the_guest_μB": 3.02, "highest_filled_orbital": {"eV": 3.77, "percent_on_the_guest": 44}, "lowest_empty_orbital": {"eV": 7.12, "percent_on_the_guest": 26}}}}}, "structure": {"host": {"relaxed_in": "r²SCAN", "relaxed_by": "our DFT code", "cell": {"a": 3.107, "c": 4.979}, "sites": [["Al", "2b", "1/3", "2/3", 0], ["N", "2b", "1/3", "2/3", 0.3816]], "starting_structure": "a measured one from the Crystallography Open Database"}, "defect_in_r²SCAN": {"supercell_vectors_Å": [[7.768, 2.691, -4.979], [-1.554, 8.072, -4.979], [7.768, 2.691, 4.979]], "the_16_nearest_atoms_from_the_guest_by_charge_Å": {"+3": [["N", -1.55, -0.9, -0.54], ["N", 1.56, -0.9, -0.54], ["N", 0.01, 1.8, -0.54], ["N", 0.0, 0.0, 1.88], ["N", 0.0, 0.0, -2.98], ["Al", 1.58, -0.91, -2.54], ["Al", -1.58, -0.91, -2.54], ["Al", 0.0, 1.83, -2.54], ["Al", -3.19, 0.04, 0.08], ["Al", -1.62, 2.74, 0.08], ["Al", -1.56, -2.78, 0.08], ["Al", -1.63, -0.94, 2.58], ["Al", 1.63, 2.75, 0.08], ["Al", 1.57, -2.78, 0.08], ["Al", 0.0, 1.88, 2.58], ["Al", 1.63, -0.94, 2.58]], "+2": [["N", -1.57, -0.97, -0.46], ["N", 0.08, 1.85, -0.48], ["N", 1.64, -0.92, -0.5], ["N", 0.03, -0.01, 1.97], ["N", 0.04, -0.01, -2.88], ["Al", -1.55, -0.93, -2.44], ["Al", 0.04, 1.83, -2.44], ["Al", 1.63, -0.93, -2.44], ["Al", -1.56, 2.73, 0.14], ["Al", -3.14, 0.01, 0.14], ["Al", -1.52, -2.8, 0.15], ["Al", 1.62, -2.76, 0.14], ["Al", -1.56, -0.93, 2.64], ["Al", 0.03, 1.82, 2.63], ["Al", 1.67, 2.74, 0.15], ["Al", 3.21, 0.0, 0.14]], "+1": [["N", -1.68, -0.97, -0.43], ["N", 1.68, -0.97, -0.43], ["N", 0.0, 1.94, -0.43], ["N", 0.0, 0.0, 2.09], ["N", 0.0, 0.0, -2.77], ["Al", 1.61, -0.93, -2.34], ["Al", 0.0, 1.86, -2.34], ["Al", -1.61, -0.93, -2.34], ["Al", 1.59, 2.74, 0.21], ["Al", -1.58, -2.75, 0.21], ["Al", 3.17, 0.01, 0.22], ["Al", 1.58, -2.75, 0.22], ["Al", -1.59, 2.74, 0.22], ["Al", -3.17, 0.01, 0.22], ["Al", 0.0, 1.81, 2.69], ["Al", -1.57, -0.9, 2.69]], "0, not settled": [["N", 1.7, -0.98, -0.26], ["N", -1.8, -0.94, -0.24], ["N", -0.08, 2.04, -0.24], ["N", -0.06, 0.04, 2.24], ["N", -0.06, 0.04, -2.62], ["Al", 1.55, -0.89, -2.16], ["Al", -1.66, -0.89, -2.12], ["Al", -0.06, 1.89, -2.12], ["Al", 1.52, -2.72, 0.41], ["Al", 3.12, 0.05, 0.41], ["Al", -1.64, -2.69, 0.41], ["Al", 1.51, 2.77, 0.41], ["Al", -3.23, 0.04, 0.41], ["Al", -1.65, 2.78, 0.41], ["Al", 1.48, -0.85, 2.85], ["Al", -1.6, -0.85, 2.84]], "-1": [["N", -0.01, 2.06, -0.08], ["N", -1.79, -1.02, -0.08], ["N", 1.79, -1.03, -0.09], ["N", -0.01, 0.01, 2.35], ["N", 0.0, 0.0, -2.57], ["Al", -1.57, -0.9, -1.94], ["Al", -0.01, 1.81, -1.94], ["Al", 1.57, -0.91, -1.95], ["Al", 1.58, 2.74, 0.56], ["Al", -1.59, -2.74, 0.56], ["Al", 1.58, -2.74, 0.56], ["Al", 3.16, 0.0, 0.56], ["Al", -1.59, 2.75, 0.57], ["Al", -3.18, 0.0, 0.57], ["Al", 1.53, -0.88, 2.97], ["Al", -0.01, 1.78, 2.97]], "-2": [["N", 0.01, 0.0, 2.11], ["N", 1.69, -0.98, -1.02], ["N", -1.7, -0.97, -1.02], ["N", -0.01, 1.95, -1.02], ["Al", -1.58, -0.92, 2.25], ["Al", 0.0, 1.83, 2.25], ["Al", 1.59, -0.92, 2.26], ["Al", -1.51, -2.64, -0.25], ["Al", 1.53, 2.63, -0.25], ["Al", 3.05, 0.01, -0.26], ["Al", 1.52, -2.64, -0.26], ["Al", -3.06, 0.01, -0.27], ["Al", -1.54, 2.64, -0.27], ["Al", -1.56, -0.89, -2.84], ["Al", -0.01, 1.8, -2.84], ["Al", 1.55, -0.9, -2.85]]}}}, "notes": {"on all the methods": ["Charges from +3 to −5 were calculated, in a supercell of 64 atoms whose images lie 9.6 Å apart. There, at one mean-value k-point, away from Γ, VASP relaxed 104 defect structures with PBEsol, and then, with r²SCAN, the best at each charge that the defect held. A relaxation stops, often at its first step in the second functional, once it is predicted to gain under 4 meV more in the first or 8 meV in the second (16 after its first step), and that gain is counted. One that runs out of steps may have up to 50 meV left. The size correction (after Kumagai and Oba) uses a static permittivity of 7.8 to 9.2 by axis. Of the structures in PBEsol, 52 began from random distortions, at charges of +3, +2, +1, 0, −1, −2 and −3. Where PBEsol left other forms near the best there, the lowest few were relaxed in r²SCAN too. Last, six in PBEsol began from the best structure of a nearby charge. That stage found no clearly lower state that is counted. Its best at −5 was so far from stable in PBEsol that it was taken no further.", "Only the nearest neighbours are listed, so longer bonds may be left out.", "Every value leaves out spin–orbit coupling, which in r²SCAN hardly changes the host's gap. It is strong in the 5d shell of W, so any level or spin that involves that shell is less sure.", "The host was relaxed with its symmetry kept. On a coarser k-mesh that both codes took, VASP's gap with the supercell's PAW files differs from our DFT code's in HSE06 by −0.013 eV (−0.2%), and in DD-RSH-CAM by −0.056 eV (−0.9%). The conduction-band bottom is set by our DFT code's gap, so depths below it from VASP's cells would change by as much against VASP's own.", "DD-RSH-CAM's share of exact exchange comes from the electronic permittivity in r²SCAN, and wasn't made self-consistent. Fitted to the screening in the random-phase approximation on r²SCAN's bands, its inverse range is 1.43 Å⁻¹.", "The search can still miss a lower structure. In 91 settled defects of a random sample, twelve further random starting structures at each charge that they held lowered the least energy at some Fermi level by over 0.1 eV in 11, in r²SCAN's first supercell. The median of those falls was 0.4 eV (17% of the gap), and the largest 1.9 eV. Counting unstable charges too, 27 of 424 states fell by over 0.1 eV. This record's values include no such further random structures.", "To scale any error here, 0.1 eV is 1.8% of this crystal's gap in HSE06. The tests and other runs of ours that the methods' notes cite mostly used earlier builds of the programs."], "on r²SCAN": ["Aligned by the mean electrostatic potential, HSE06's valence-band top lies 0.65 eV below r²SCAN's, and its conduction-band bottom 0.04 eV above r²SCAN's, whose gap is 4.91 eV with the supercell's settings. Unless it is said below, a deep level stays put while those edges move, so its depth changes by that edge's shift.", "With r²SCAN, VASP also relaxed the states that are stable or nearly so in a larger supercell, of 156 atoms whose images lie 12.3 Å apart, and corrected them likewise. That changed their energies by −0.21 eV at +3, −0.08 eV at +2, −0.02 eV at +1, −0.01 eV at 0, −0.01 eV at −1, 0.00 eV at −2 and +0.13 eV at −3. The results include those changes, while the structures and the relaxation that follows a capture are the first cell's. Any other charge takes the change of the nearest one that was repeated. Counting from the valence-band top, the first cell alone gave (+3/+2) at 1.62 eV; (+2/+1) at 2.27 eV; (+1/0) at 4.17 eV; (0/−1) at 4.70 eV; (−1/−2) at 5.15 eV. A still larger cell might move (+3/+2) by up to as much again, either way.", "At a charge of +3, it has 4 N at 1.88 Å, where Al had 4 N at 1.89 Å. At a charge of +2, with one unpaired electron and 87% of the atoms' spin on one W, it has 4 N at 1.90 to 1.97 Å, where Al had 4 N at 1.89 Å. At a charge of +1, with two unpaired electrons and 89% of the atoms' spin on one W, it has 4 N at 1.99 to 2.09 Å, where Al had 4 N at 1.89 Å. At a charge of 0, with one unpaired electron and 89% of the atoms' spin on one W, it has 4 N at 1.98 to 2.24 Å, where Al had 4 N at 1.89 Å, and lies 0.4 Å off the site. At a charge of −1, it has 4 N at 2.06 to 2.35 Å, where Al had 4 N at 1.89 Å, and lies 0.5 Å off the site.", "At a charge of −3 it or the atoms near it can rearrange, but the best such structure that was found misses being stable by 0.40 eV where it comes nearest: it has 1 N at 1.82 Å, where Al had 4 N at 1.89 Å (of which 3 N are now 2.30 to 2.34 Å away), and lies 0.6 Å off the site.", "At a charge of +2 the defect can capture an electron from the conduction-band bottom, which frees 3.27 eV. The atoms then move, by 1.4 amu^½ Å in mass-weighted distance, and give 0.77 eV to phonons, so the emission peaks at 2.50 eV. Of that relaxation, 0.27 eV is the correction for the cell's size, mostly for the ions' polarisation beyond it. The motion and its forces are only those within the cell. By the forces that set off that motion, the phonons' mean energy is 97 meV, and so the Huang–Rhys factor is 8.0. That makes the band 0.64 eV wide at half its height in the cold, and 0.66 eV at 300 K. The two states' parabolas cross 2.0 eV up, which is the classical barrier to capture without light. Any error in HSE06's gap passes into these energies. Stiff modes rule the phonons' mean energy, so the Huang–Rhys factor is a lower bound. This isn't the light of a transition within W's own d or f shells, which wasn't calculated. In our tests of an earlier version of this method in GaN, emission peaks were 0.15 to 0.9 eV too low, or 4 to 26% of its gap.", "Where W has a partly filled d or f shell, its levels are less sure, since r²SCAN misplaces such a shell. The spin isn't settled, since in the first supercell, with three unpaired electrons the charge of 0 lies only about 0.07 eV higher than with one.", "With the Fermi level at the valence-band top, the formation energy is 26.83 eV at a charge of −4. By these runs that charge is never stable, and in a larger cell the defect may not keep it.", "N₂ is taken as no richer than at 1000 K and 1 bar, and all else is at 0 K. With the Fermi level less than 1.27 eV above the valence-band top its energy is below zero, so it would form until it had pushed the Fermi level back.", "The size correction reaches 2.6 eV in the first supercell, so the energy at a charge of +3 and −3 is less sure. Its structure at a charge of −2 isn't described here, and may differ by bonds that are broken or made. HSE06 often makes so wide a gap too narrow, by a few tenths of an eV or, in the widest, by over 2 eV, so levels may lie further from one edge or both than is given, and one just inside the true gap may be missed. The edges' error also passes into the formation energies of charged states, and of those with a shallow or localised carrier.", "The chemical potentials rest on energies at 0 K in r²SCAN, by our DFT code, of the elements, the host and any competing phases, each relaxed within its symmetry and searched for lower magnetic states in small cells. Those phases were picked from lists of known and predicted crystals by earlier calculations and learned potentials' estimates, so one may have been missed. Unmeasured cells that seem to be only the host with a little of the guest weren't counted."], "on HSE06": ["Our DFT code then relaxed the perfect cell and 13 of the defect's structures in HSE06, on the same lattice. The perfect cell's atoms hardly moved. The valence-band top and the gap of 5.60 eV are HSE06's by our DFT code for the crystal's own cell, whose atoms were relaxed likewise, but on a k-mesh and with its symmetry kept. That hardly changed the gap.", "At each structure's end our DFT code searched for a lower electronic state, with the net spin free. The atoms were held in that search, so it can miss a state that is lower only once they have moved. For the states that count it found none more than 0.03 eV lower.", "At a charge of 0 the defect was also relaxed from the structure and spin that it has in DD-RSH-CAM, which gave no clearly lower state that it holds tightly.", "With r²SCAN, VASP also relaxed the states that are stable or nearly so in a larger supercell, of 156 atoms whose images lie 12.3 Å apart, and corrected them likewise. That changed their energies by −0.21 eV at +3, −0.08 eV at +2, −0.02 eV at +1, −0.01 eV at 0, −0.01 eV at −1, 0.00 eV at −2 and +0.13 eV at −3. HSE06 wasn't run in that cell, and its energies at those charges are given the same changes. A still larger cell might move a level by up to as much again, either way. Any other charge takes the change of the nearest one that was repeated.", "Counting from the valence-band top, the study from r²SCAN's energies, in the same gap, has (+3/+2) at 1.75 eV; (+2/+1) at 2.33 eV; (+1/0) at 4.18 eV; (0/−1) at 4.70 eV; (−1/−2) at 5.16 eV.", "At a charge of +3, it has 4 N at 1.86 Å, where Al had 4 N at 1.89 Å. At a charge of +2, with one unpaired electron and 69% of the atoms' spin on one W, it has 4 N at 1.89 to 1.96 Å, where Al had 4 N at 1.89 Å. At a charge of +1, with two unpaired electrons and 71% of the atoms' spin on one W, it has 4 N at 1.97 to 2.08 Å, where Al had 4 N at 1.89 Å. At a charge of 0, with one unpaired electron and 70% of the atoms' spin on one W, it has 4 N at 1.96 to 2.23 Å, where Al had 4 N at 1.89 Å, and lies 0.4 Å off the site. At a charge of −1, it has 4 N at 2.05 to 2.34 Å, where Al had 4 N at 1.89 Å, and lies 0.5 Å off the site.", "At a charge of −3 it can rearrange, but the best such structure that was found misses being stable by 0.25 eV where it comes nearest: it has 1 N at 1.81 Å, where Al had 4 N at 1.89 Å (of which 3 N are now 2.30 to 2.32 Å away), and lies 0.6 Å off the site.", "The defect's own relaxation in HSE06 gained 0.02 eV at +3, 0.01 eV at +2, 0.02 eV at +1, 0.02 eV at 0, 0.02 eV at −1, 0.01 eV at −2, 0.01 eV at −3 and 0.10 eV at −4.", "The atoms then move, by 1.6 amu^½ Å in mass-weighted distance, and give 0.84 eV to phonons, so the emission peaks at 2.50 eV. Of that relaxation, 0.27 eV is the correction for the cell's size, mostly for the ions' polarisation beyond it. The motion and its forces are only those within the cell. By the forces that set off that motion, the phonons' mean energy is 98 meV, and so the Huang–Rhys factor is 8.5. That makes the band 0.68 eV wide at half its height in the cold, and 0.69 eV at 300 K. The two states' parabolas cross 1.9 eV up, which is the classical barrier to capture without light. Any error in HSE06's gap passes into these energies. Stiff modes rule the phonons' mean energy, so the Huang–Rhys factor is a lower bound. This isn't the light of a transition within W's own d or f shells, which wasn't calculated. This hybrid's light, as it's calculated here, wasn't checked against measurement.", "Where W has a partly filled d or f shell, its levels are less sure, since its starting structures and spins come from semilocal functionals, and a hybrid too can misplace such a shell.", "HSE06 often makes so wide a gap too narrow, by a few tenths of an eV or, in the widest, by over 2 eV, so levels may lie further from one edge or both than is given, and one just inside the true gap may be missed."], "on DD-RSH-CAM": ["Our DFT code then relaxed the perfect cell and 13 of the defect's structures in DD-RSH-CAM, on the same lattice. The perfect cell's atoms hardly moved. The valence-band top and the gap of 6.40 eV are DD-RSH-CAM's by our DFT code for the crystal's own cell, whose atoms were relaxed likewise, but on a k-mesh and with its symmetry kept. That hardly changed the gap. DD-RSH-CAM's share of exact exchange falls from 100% at short range to 24% at long range, which is the inverse of the crystal's electronic permittivity, and is half way between at 0.3 Å.", "At each structure's end our DFT code searched for a lower electronic state, with the net spin free. The atoms were held in that search, so it can miss a state that is lower only once they have moved. For the states that count it found none more than 0.03 eV lower.", "With r²SCAN, VASP also relaxed the states that are stable or nearly so in a larger supercell, of 156 atoms whose images lie 12.3 Å apart, and corrected them likewise. That changed their energies by −0.21 eV at +3, −0.08 eV at +2, −0.02 eV at +1, −0.01 eV at 0, −0.01 eV at −1, 0.00 eV at −2 and +0.13 eV at −3. DD-RSH-CAM wasn't run in that cell, and its energies at those charges are given the same changes. A still larger cell might move a level by up to as much again, either way. Any other charge takes the change of the nearest one that was repeated.", "As the Fermi level rises through the gap, the defect's charge goes from +3 to +2, then +1, then 0, then −1, then −2. (+3/+2) lies 2.14 eV above the valence-band top and 4.26 eV below the conduction-band bottom. (+2/+1) lies 2.71 eV above the valence-band top and 3.69 eV below the conduction-band bottom. (+1/0) lies 4.70 eV above the valence-band top and 1.70 eV below the conduction-band bottom. (0/−1) lies 5.38 eV above the valence-band top and 1.02 eV below the conduction-band bottom. (−1/−2) lies 5.54 eV above the valence-band top and 0.85 eV below the conduction-band bottom.", "Counting from the valence-band top, the study from r²SCAN's energies, in HSE06's gap of 5.6 eV, has (+3/+2) at 1.75 eV; (+2/+1) at 2.33 eV; (+1/0) at 4.18 eV; (0/−1) at 4.70 eV; (−1/−2) at 5.16 eV. That puts (+3/+2) 3.85 eV, (+2/+1) 3.27 eV, (+1/0) 1.41 eV, (0/−1) 0.90 eV and (−1/−2) 0.43 eV below HSE06's conduction-band bottom.", "At a charge of +3, it has 4 N at 1.86 Å, where Al had 4 N at 1.89 Å. At a charge of +2, with one unpaired electron and 71% of the atoms' spin on one W, it has 4 N at 1.89 to 1.96 Å, where Al had 4 N at 1.89 Å. At a charge of +1, with two unpaired electrons and 73% of the atoms' spin on one W, it has 4 N at 1.97 to 2.08 Å, where Al had 4 N at 1.89 Å. At a charge of 0, with three unpaired electrons and 69% of the atoms' spin on one W, it has 4 N at 1.98 to 2.12 Å, where Al had 4 N at 1.89 Å. At a charge of −1, it has 4 N at 2.05 to 2.36 Å, where Al had 4 N at 1.89 Å, and lies 0.5 Å off the site.", "The defect's own relaxation in DD-RSH-CAM gained 0.03 eV at +3, 0.02 eV at +2, 0.02 eV at +1, 0.02 eV at 0, 0.04 eV at −1, 0.02 eV at −2, 0.02 eV at −3 and 0.14 eV at −4.", "At a charge of +2 the defect can capture an electron from the conduction-band bottom, which frees 3.69 eV. The atoms then move, by 1.5 amu^½ Å in mass-weighted distance, and give 0.83 eV to phonons, so the emission peaks at 2.86 eV. Of that relaxation, 0.27 eV is the correction for the cell's size, mostly for the ions' polarisation beyond it. The motion and its forces are only those within the cell. By the forces that set off that motion, the phonons' mean energy is 98 meV, and so the Huang–Rhys factor is 8.5. That makes the band 0.67 eV wide at half its height in the cold, and 0.69 eV at 300 K. The two states' parabolas cross 2.5 eV up, which is the classical barrier to capture without light. Any error in DD-RSH-CAM's gap passes into these energies. Stiff modes rule the phonons' mean energy, so the Huang–Rhys factor is a lower bound. This isn't the light of a transition within W's own d or f shells, which wasn't calculated. This hybrid's light, as it's calculated here, wasn't checked against measurement.", "Where W has a partly filled d or f shell, its levels are less sure, since its starting structures and spins come from semilocal functionals, and a hybrid too can misplace such a shell.", "The charge −1 is stable by only 0.08 eV, which is within this method's error, so it may not be stable at all."]}, "run_times": ["HSE06 single point, with a search for lower states, in our DFT code (64 atoms): 76 s on 8 vCPUs (AMD EPYC).", "HSE06 relaxation, with a search for lower states, in our DFT code, 13 runs (64 atoms): 37 to 851 s each on 8 vCPUs (AMD EPYC, Intel Xeon).", "HSE06 band edges of the host in our DFT code, 2 runs (4 atoms): 5 to 7 s each on 16 vCPUs (AMD EPYC, Intel Xeon).", "HSE06 relaxation of the host's own cell in our DFT code (4 atoms): 16 s on 8 vCPUs (Intel Xeon).", "DD-RSH-CAM single point, with a search for lower states, in our DFT code (64 atoms): 127 s on 8 vCPUs (AMD EPYC).", "DD-RSH-CAM relaxation, with a search for lower states, in our DFT code, 14 runs (64 atoms): 60 to 2,600 s each on 8 vCPUs (AMD EPYC, Intel Xeon).", "DD-RSH-CAM band edges of the host in our DFT code (4 atoms): 6 s on 16 vCPUs (AMD EPYC).", "DD-RSH-CAM relaxation of the host's own cell in our DFT code (4 atoms): 20 s on 8 vCPUs (Intel Xeon).", "HSE06 relaxation, with a search for lower states, in our DFT code (64 atoms): 19 s on one H200.", "HSE06 single point, with a search for lower states, in our DFT code (64 atoms): 11 s on one H200.", "DD-RSH-CAM single point, with a search for lower states, in our DFT code (64 atoms): 19 s on one H200.", "HSE06 single point of a reference in our DFT code, 2 runs (1 atoms): 12 to 24 s each on 8 vCPUs (AMD EPYC).", "r²SCAN single point, with a search for lower states, in our DFT code, 7 runs (64 atoms): 21 to 104 s each on 8 vCPUs (AMD EPYC, Intel Xeon).", "r²SCAN single point of a reference in our DFT code, 2 runs (1 atoms): 3 to 6 s each on 8 vCPUs (AMD EPYC).", "G₀W₀ of the host in our DFT code (4 atoms): 4 s on 16 vCPUs (AMD EPYC).", "G₀W₀ of a doped supercell in our DFT code, 2 runs (64 atoms): 21 s each on 16 vCPUs (AMD EPYC)."]}